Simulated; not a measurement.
{"formula": "Zr3O", "space_group": "P6_322", "property": "phonon spectrum", "method": {"name": "harmonic phonons by finite displacements in r²SCAN", "program": "The DFT code for the forces and phonopy 4.13 for the interpolation, with our own scripts for the force constants and sums", "known_error": "In our tests on crystals that r²SCAN makes metals without moments, the entropy at 298 K was typically 2% from the measured one and at worst 13% too low (13 crystals), the highest optical frequency at Γ, without any longitudinal shift, typically 4% and at worst 14% (14), and the zone's boundary wasn't tested."}, "notes": ["The force constants are from frozen waves at 6 distinct wavevectors, on a superlattice that is at least 11 Å across.", "The electrons are smeared by 0.15 eV, which weakens any anomaly that comes from the Fermi surface.", "The sums over the modes are given whether or not the crystal survives to each temperature, and leave out anharmonicity, thermal expansion and the electrons' part.", "The k-points can move a metal's low modes far: in our tests a denser mesh raised one by half in one metal, and made a large imaginary one real in another.", "An instability that the Fermi surface causes between the calculated wavevectors could be missed, as could a weak one to a uniform strain.", "The Debye temperature is that of a Debye spectrum with the same mean frequency, and can lie far from the usual one, which rests on the sound waves.", "The dispersion's lines are in the reciprocal axes of the conventional cell, and run from Γ up to the wave that doubles the primitive cell. A point with * is interpolated, which is least sure for the lowest branches, and can make a real mode imaginary.", "The remaining notes are on the crystal's structure and ground state.", "A real form can lie above another if it is made at high pressure or temperature. DFT can also misrank two forms, as r²SCAN puts rutile above anatase, and hcp Co above bcc."], "structure": {"cell": {"a": 5.65, "c": 5.197}, "sites": [["Zr", "6g", 0.3399, 0, 0], ["O", "2c", "1/3", "2/3", 0.25]], "relaxed_in": "r²SCAN", "starting_structure": "a calculated one from the Materials Project"}, "values": {"has_imaginary_modes": false, "highest_frequency_cm-1": 434, "optical_frequencies_at_gamma_cm-1": [103, 103, 150, 150, 165, 165, 177, 180, 182, 182, 184, 184, 209, 214, 268, 395, 395, 422, 423, 425, 425], "frequencies_at_zone_boundary_cm-1": {"M": [84, 93, 93, 98, 121, 131, 147, 154, 163, 163, 173, 173, 187, 191, 203, 203, 205, 237, 402, 405, 415, 417, 418, 423], "A": [87, 87, 99, 99, 124, 124, 158, 158, 163, 163, 197, 197, 198, 198, 224, 224, 239, 239, 405, 405, 429, 429, 429, 429], "L": [105, 105, 125, 125, 145, 145, 157, 157, 163, 163, 169, 169, 195, 195, 203, 203, 242, 242, 412, 412, 422, 422, 429, 429]}, "dispersion_cm-1": {"(ζ, 0, 0)": {"ζ = 0": [0, 0, 0, 102, 102, 150, 150, 165, 165, 177, 180, 182, 182, 184, 184, 209, 214, 268, 395, 395, 422, 423, 425, 425], "ζ = 1/8*": [23, 27, 46, 105, 107, 146, 149, 161, 164, 171, 179, 179, 182, 186, 191, 210, 213, 265, 396, 396, 421, 423, 424, 425], "ζ = 1/4*": [49, 54, 81, 110, 116, 142, 146, 150, 161, 167, 172, 176, 185, 187, 198, 210, 211, 256, 398, 399, 418, 421, 422, 424], "ζ = 3/8*": [73, 78, 95, 100, 130, 133, 148, 150, 158, 164, 171, 174, 187, 189, 201, 206, 208, 243, 401, 403, 416, 418, 420, 423], "ζ = 1/2": [84, 93, 93, 98, 121, 131, 147, 154, 163, 163, 173, 173, 187, 191, 203, 203, 205, 237, 402, 405, 415, 417, 418, 423]}, "(ζ, ζ, 0)": {"ζ = 0": [0, 0, 0, 102, 102, 150, 150, 165, 165, 177, 180, 182, 182, 184, 184, 209, 214, 268, 395, 395, 422, 423, 425, 425], "ζ = 1/6*": [50, 62, 98, 110, 111, 140, 144, 156, 159, 168, 170, 178, 182, 186, 199, 210, 210, 252, 400, 400, 417, 420, 422, 423], "ζ = 1/4*": [69, 84, 94, 109, 123, 144, 150, 156, 158, 162, 172, 181, 181, 186, 194, 203, 214, 237, 404, 405, 415, 415, 420, 421], "ζ = 1/3*": [77, 86, 86, 117, 117, 147, 158, 158, 158, 159, 181, 181, 183, 183, 192, 192, 224, 224, 409, 409, 410, 412, 420, 420], "ζ = 1/2": [84, 93, 93, 98, 121, 131, 147, 154, 163, 163, 173, 173, 187, 191, 203, 203, 205, 237, 402, 405, 415, 417, 418, 423]}, "(0, 0, ζ)": {"ζ = 0": [0, 0, 0, 102, 102, 150, 150, 165, 165, 177, 180, 182, 182, 184, 184, 209, 214, 268, 395, 395, 422, 423, 425, 425], "ζ = 1/8*": [26, 28, 47, 101, 106, 141, 154, 163, 174, 175, 177, 177, 179, 192, 193, 210, 214, 266, 389, 404, 420, 424, 424, 430], "ζ = 1/4": [50, 55, 93, 100, 108, 133, 143, 164, 171, 172, 182, 183, 183, 206, 206, 209, 218, 259, 391, 414, 416, 426, 426, 434], "ζ = 3/8*": [71, 80, 97, 107, 126, 131, 133, 161, 167, 167, 189, 193, 194, 203, 218, 219, 227, 250, 397, 411, 423, 428, 428, 433], "ζ = 1/2": [87, 87, 99, 99, 124, 124, 158, 158, 163, 163, 197, 197, 198, 198, 224, 224, 239, 239, 405, 405, 429, 429, 429, 429]}}, "density_of_states": {"bin_width_cm-1": 25, "percent_of_modes": [0, 1, 2, 5, 10, 11, 16, 16, 9, 5, 1, 0, 0, 0, 0, 1, 18, 6]}, "mean_frequency_cm-1": 225, "mean_frequency_by_element_cm-1": {"Zr": 165, "O": 403}, "debye_temperature_of_the_mean_frequency_K": 432, "widest_gap_cm-1": 121, "branch_groups": [{"branches": 18, "range_cm-1": [0, 268], "kinetic_energy_percent": {"Zr": 98}}, {"branches": 6, "range_cm-1": [389, 434], "kinetic_energy_percent": {"O": 94}}], "zero_point_energy_meV_per_atom": 41.8, "vibrational_free_energy_meV_per_atom": {"50 K": 42, "100 K": 39, "200 K": 25, "298 K": 1, "600 K": -114, "1000 K": -325}, "vibrational_entropy_J_per_K_mol_atoms": {"50 K": 1.9, "100 K": 7.9, "200 K": 19.3, "298 K": 27.7, "600 K": 44.1, "1000 K": 56.6}, "isochoric_heat_capacity_J_per_K_mol_atoms": {"50 K": 4.8, "100 K": 12.7, "200 K": 19.7, "298 K": 22.2, "600 K": 24.2, "1000 K": 24.7}, "isochoric_specific_heat_at_298_K_J_per_g_K": 0.307, "mean_on_site_force_constant_N_per_m": {"Zr": 164, "O": 157}, "rms_displacement_along_one_axis_at_298_K_Å": {"Zr": 0.068, "O": 0.072}, "rms_displacement_along_one_axis_at_0_K_Å": {"Zr": 0.036, "O": 0.053}, "rms_displacement_by_axis_at_298_K_Å": {"Zr": {"c": 0.068, "perpendicular to c": 0.068}, "O": {"c": 0.07, "perpendicular to c": 0.073}}}, "ground_state": {"method": "r²SCAN", "program": "dft", "energy_above_hull_meV_per_atom": 7, "magnetic_order": "none"}, "notes_on_the_results": {"notes": ["The zone's boundary is listed only where a wave doubles the cell. The softest mode there has 96% of its kinetic energy on Zr, and moves the atoms mostly perpendicular to c. Zr moves furthest.", "The remaining notes are on the crystal's structure and ground state.", "The crystal lies 7 meV per atom above another structure of this formula, a measured one (COD 1535864) in space group R-3c."]}, "run_times": {"this_property": ["r²SCAN single point (8 atoms, 1,200 k-points): 15 s on 4 vCPUs (AMD EPYC).", "r²SCAN single point, 32 runs: from 23 s (8 atoms, 1,200 k-points) to 2.8 min (32 atoms, 300 k-points) on 16 vCPUs, summing to 41 min.", "phonopy, phonon spectrum and thermal properties from given force constants (8 atoms): 1 s on 4 vCPUs (AMD EPYC).", "phonopy, phonon density of states from given force constants (8 atoms): 1 s on 4 vCPUs (AMD EPYC).", "phonopy, phonon dispersion from given force constants (8 atoms): 2 s on 4 vCPUs (AMD EPYC).", "Together these used 11 vCPU-hours."]}}